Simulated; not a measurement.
{"formula": "BaTaSbS6", "space_group": "P312", "property": "band gap under pressure", "method": {"name": "r²SCAN+rVV10, from cells of slightly less and more volume with the shape and atoms relaxed, at 0 K", "program": "dft", "known_error": "In our tests of r²SCAN on nine mostly stiff crystals without moments, the gap's dE/d ln V was on average 1.0 eV from the measured one and its dE/dP 7 meV per GPa, though a soft crystal's error per GPa can be many times that."}, "notes": ["The slopes leave out spin–orbit coupling, which can change them."], "caution": "Some of these results are doubtful; see the notes after them.", "structure": {"cell": {"a": 6.476, "c": 6.702}, "sites": [["Ba", "1a", 0, 0, 0], ["Ta", "1d", "1/3", "2/3", 0.5], ["Sb", "1f", "2/3", "1/3", 0.5], ["S", "6l", 0.0081, 0.3941, 0.7165]], "relaxed_in": "r²SCAN+rVV10", "starting_structure": "a calculated one from the Alexandria database"}, "values": {"gap_slope_with_pressure_meV_per_GPa": -21.2, "gap_slope_with_log_volume_eV": 0.83, "least_direct_gap_slope_with_log_volume_eV": 0.07, "hydrostatic_bulk_modulus_GPa": 39.0}, "ground_state": {"method": "r²SCAN+rVV10", "program": "dft", "energy_above_hull_meV_per_atom": 97, "band_gap_eV": 0.5, "band_gap_with_spin_orbit_eV": 0.46, "magnetic_order": "none"}, "notes_on_the_results": {"notes": ["With 2% less and more volume (steps of 0.02 in ln V), and the shape and atoms relaxed, the pressure changes by +0.81 and −0.75 GPa, which is a bulk modulus of 39.0 GPa. Each 1% of volume changes a by 0.12% and c by 0.77%.", "The r²SCAN+rVV10 gap changes by −19 meV when squeezed and by +14 meV when stretched, so dE/d ln V is 0.83 eV and dE/dP is −21.2 meV per GPa.", "The least direct gap changes by −3 meV when squeezed and by 0 meV when stretched, so its dE/d ln V is 0.07 eV and its dE/dP is −1.9 meV per GPa. The two sides differ, so that slope is rough.", "A slope of under 1 eV in the volume is within the method's error, so even its sign is unsure.", "The remaining notes are on the crystal's structure and ground state.", "In r²SCAN+rVV10, a gap as narrow as this crystal's is often half the real one, or less."]}, "run_times": {"this_property": ["r²SCAN+rVV10 relaxation in a fixed cell, 5 runs (9 atoms, 192 k-points): from 7 s (3 steps) to 12 s (4 steps) on 16 vCPUs, summing to 41 s.", "r²SCAN+rVV10 single point with band energies, 3 runs (9 atoms, 5×5×5 k-mesh): from 25 s (bands at 20 k-points) to 30 s (bands at 34 k-points) on 4 vCPUs (Intel Xeon), summing to 80 s.", "Together these used 16 vCPU-minutes."]}}